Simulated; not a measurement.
{"material": "amorphous SiO₂/largely crystalline HfO₂ with an oxide layer of 75% Ba and 25% Rb", "family": "dipole layers between amorphous silica and largely crystalline hafnia", "design": {"dopant": "Ba", "codopant": "Rb", "share": 25}, "added_cations_1e14_per_cm2": {"Ba": 5.44, "Rb": 1.81}, "method": "Learned potentials made this structure. NEP89 quenched the two films, and PET-MAD relaxed them, and then, with every mass set to 25 u, melted the middle of the stack at 5000 K, held it at 3200 K for 4.5 ps, cooled it to 1400 K in 9 ps and then to 100 K, and relaxed it. r²SCAN at 500 eV (PAW, Γ point, dipole correction) then relaxed it for up to 12 steps, towards 0.12 eV/Å. Atoms tagged 0 stayed where the potentials put them, and those tagged 2 moved as one body. The undoped stacks' and crystalline oxides' values were calculated beforehand in the DFT code, with the same PAW files. A threshold shift is the vacuum step of a blank, which is the same stack with a layer of HfO₂, less this stack's.", "check_against_measurements": "This method missed its check: for six elements, differences between mean shifts were 0.32 V off, where 0.25 was allowed and predicting no change gives 0.44. That supports a large change's direction, and not its size. The other quantities are unchecked. No measured shift was compared for Ba. No measured shift was compared for Rb.", "limits": "There is no silicon channel, gate metal or fixed charge, and the layer was put at the interface by hand. The potentials have no explicit long-range electrostatics. PET-MAD's energies favour large dipoles more than r²SCAN's do, so it probably exaggerates differences between layers. The slab's free faces can set its gap. The melt's height is fixed by an assumed volume for each oxide, which the added thickness mostly repeats.", "note": "This is one small glass. Its step scatters from glass to glass by 0.6 to 1.2 V, depending on the layer, so only the mean of many is a prediction. A state's shares are as the DFT code divides it among the atoms, and another division would give other shares.", "zero_of_the_shifts": "The blank only adds HfO₂ to HfO₂, which should shift nothing, yet its vacuum step lies 0.26 ± 0.05 V from that of the stack with no layer, for an unknown cause. So the zero of these shifts is unsure by about that much, and those from the blank were mostly more negative than the measured ones.", "threshold_shift_of_all_cells_V": {"mean": -1.419, "standard_error": 0.091, "cells": 123, "mean_from_the_stack_with_no_layer": -1.155}, "r2SCAN": {"vacuum_step_hafnia_less_silica_eV": 0.792, "slab_gap_eV": 3.206, "highest_filled_state_shares": {"O": 0.96, "Si": 0.0, "Hf": 0.04, "Ba": 0.0, "Rb": 0.0}, "lowest_empty_state_shares": {"O": 0.44, "Si": 0.02, "Hf": 0.31, "Ba": 0.15, "Rb": 0.08}, "threshold_shift_V": -2.647, "largest_force_left_eV_per_angstrom": 0.043, "dopants": {"Ba": {"effective_coordination_number": 5.7, "oxygen_bond_angstrom": 2.68, "share_of_its_oxygens_on_Si": 0.67, "share_of_its_oxygens_on_Hf": 0.37}, "Rb": {"effective_coordination_number": 5.37, "oxygen_bond_angstrom": 2.866, "share_of_its_oxygens_on_Si": 0.9, "share_of_its_oxygens_on_Hf": 0.3}}, "Si_O_Si_bridges": 42, "oxygens_on_one_Si": 12, "O_O_bonds": 0}, "structure_from_the_learned_potentials": {"cell_angstrom": [10.5, 10.5, 30.0], "elements": "O O O O O O O O O O Si O O Si O Si O Si Si Si O O Si O Si Si O O O O O O O O O Si Si Si Si O O O O Si Si Si Si O O O O O O Si O Si Si Si O Si Si O O O Si O O O O O O O Hf O O Hf O O O Hf Hf O Hf O Hf Hf Hf Hf O Hf O O Hf O O O Hf Hf Hf O O O O O O O O O O O O Hf Hf O Hf Hf O O O Hf O O Hf O O O O O Hf O O O O O O Hf O O Hf O O O O Hf Ba O O Rb O O Ba Ba Ba O Rb Ba O O Ba", "tags": "000000101001100110010111001110000001011111110011010100101011101010111111111211222211112211212122112222211112221211221211111121212122122122112222111111111111111", "positions_angstrom": [[5.554, 1.892, 6.407], [6.562, 4.452, 5.899], [10.26, 9.547, 7.844], [0.335, 1.472, 8.963], [4.855, 10.169, 7.771], [3.696, 0.195, 5.431], [7.726, 1.756, 11.912], [0.95, 10.071, 5.518], [1.952, 1.362, 13.802], [6.982, 8.707, 7.872], [5.445, 3.518, 6.701], [1.241, 6.225, 16.993], [4.037, 0.207, 11.68], [2.313, 3.588, 6.335], [0.058, 5.784, 8.11], [3.717, 6.978, 9.839], [7.228, 4.699, 14.563], [0.138, 5.9, 6.495], [1.889, 1.726, 8.567], [3.093, 5.409, 13.966], [4.656, 7.613, 8.676], [2.136, 6.929, 9.403], [1.254, 5.672, 15.532], [7.636, 3.501, 9.988], [2.177, 0.62, 5.891], [10.296, 10.442, 9.173], [5.511, 1.974, 10.5], [3.442, 3.04, 11.587], [10.24, 1.373, 12.256], [8.821, 9.131, 5.814], [3.919, 3.954, 6.243], [5.776, 3.847, 8.291], [0.394, 7.495, 6.146], [2.238, 0.575, 7.499], [6.264, 9.827, 5.631], [4.903, 9.298, 11.541], [7.304, 8.705, 6.259], [3.982, 1.647, 10.913], [0.855, 5.866, 9.542], [10.38, 5.107, 14.973], [8.848, 0.278, 10.009], [6.7, 5.843, 10.221], [5.71, 8.936, 12.816], [2.888, 4.473, 11.092], [7.601, 5.665, 6.341], [6.919, 4.729, 9.095], [8.912, 0.693, 11.601], [2.208, 6.704, 14.506], [7.612, 5.646, 7.964], [2.449, 5.21, 12.485], [9.173, 5.46, 5.894], [5.858, 9.422, 10.166], [2.057, 3.175, 7.882], [10.387, 9.056, 6.302], [0.533, 9.566, 10.274], [5.102, 0.3, 6.287], [5.876, 4.085, 13.941], [5.566, 8.991, 8.637], [1.556, 4.478, 10.15], [0.447, 0.959, 13.716], [6.739, 2.795, 11.151], [7.103, 7.134, 5.804], [6.249, 3.785, 12.339], [1.957, 2.213, 5.468], [9.324, 9.029, 13.739], [1.336, 4.87, 5.985], [3.85, 8.07, 11.074], [8.789, 9.251, 15.254], [3.976, 5.456, 10.368], [10.347, 6.351, 10.676], [2.969, 1.471, 9.701], [8.529, 9.909, 12.553], [6.623, 3.658, 20.358], [2.457, 4.473, 15.168], [9.971, 4.756, 18.789], [1.327, 7.217, 23.037], [6.928, 7.447, 18.87], [8.26, 2.175, 20.853], [8.326, 5.852, 24.513], [10.077, 4.552, 24.142], [4.829, 1.968, 23.04], [4.829, 5.849, 24.509], [10.103, 3.499, 20.463], [9.676, 9.931, 18.563], [9.792, 0.038, 16.578], [10.027, 8.755, 20.355], [6.575, 9.801, 24.139], [6.579, 4.556, 24.14], [3.159, 2.17, 18.782], [6.699, 8.615, 20.442], [6.575, 8.328, 22.747], [1.258, 4.706, 20.661], [1.326, 1.966, 23.041], [8.352, 9.875, 20.693], [1.325, 8.657, 24.562], [8.324, 0.599, 24.516], [1.264, 6.089, 19.05], [1.439, 0.933, 19.132], [10.074, 9.803, 24.14], [3.078, 3.078, 22.755], [10.077, 3.078, 22.754], [8.324, 8.658, 24.559], [4.83, 3.408, 24.566], [2.81, 7.456, 18.914], [1.428, 2.221, 20.838], [1.231, 7.432, 20.912], [7.078, 4.758, 18.603], [4.823, 0.599, 24.512], [10.077, 8.328, 22.75], [3.076, 8.33, 22.75], [4.818, 7.981, 20.892], [8.326, 7.216, 23.034], [3.028, 3.706, 20.345], [1.183, 9.907, 20.399], [4.826, 7.217, 23.035], [3.078, 4.552, 24.142], [4.863, 4.613, 20.354], [1.327, 5.848, 24.51], [1.178, 0.581, 17.153], [8.422, 6.074, 19.371], [3.401, 10.199, 19.282], [9.986, 1.413, 14.965], [2.911, 8.625, 20.451], [10.018, 7.324, 18.946], [8.327, 3.409, 24.566], [8.367, 7.395, 20.963], [10.074, 5.8, 22.554], [6.31, 10.202, 19.248], [8.327, 1.966, 23.042], [6.486, 2.224, 18.873], [1.326, 3.406, 24.569], [3.069, 0.55, 22.555], [10.095, 2.005, 19.061], [3.077, 5.801, 22.555], [10.072, 0.55, 22.556], [4.842, 1.097, 19.361], [4.826, 8.657, 24.563], [6.574, 0.551, 22.555], [8.212, 0.852, 19.254], [4.81, 2.154, 20.957], [1.324, 0.598, 24.514], [6.578, 5.801, 22.552], [6.579, 3.079, 22.752], [3.075, 9.804, 24.14], [8.665, 3.637, 16.605], [4.702, 5.351, 13.94], [8.276, 1.098, 17.146], [6.593, 7.383, 14.8], [8.365, 4.651, 20.823], [2.751, 4.722, 18.668], [1.407, 8.131, 12.048], [3.04, 2.075, 15.843], [4.813, 6.048, 18.161], [0.314, 9.764, 13.768], [6.634, 0.571, 14.402], [9.251, 4.892, 12.737], [9.318, 7.548, 13.161], [5.245, 2.854, 14.712], [8.219, 7.834, 10.446]]}, "structure_after_r2SCAN": {"cell_angstrom": [10.5, 10.5, 30.0], "elements": "O O O O O O O O O O Si O O Si O Si O Si Si Si O O Si O Si Si O O O O O O O O O Si Si Si Si O O O O Si Si Si Si O O O O O O Si O Si Si Si O Si Si O O O Si O O O O O O O Hf O O Hf O O O Hf Hf O Hf O Hf Hf Hf Hf O Hf O O Hf O O O Hf Hf Hf O O O O O O O O O O O O Hf Hf O Hf Hf O O O Hf O O Hf O O O O O Hf O O O O O O Hf O O Hf O O O O Hf Ba O O Rb O O Ba Ba Ba O Rb Ba O O Ba", "tags": "000000101001100110010111001110000001011111110011010100101011101010111111111211222211112211212122112222211112221211221211111121212122122122112222111111111111111", "positions_angstrom": [[5.554, 1.892, 6.407], [6.562, 4.452, 5.899], [10.26, 9.547, 7.844], [0.335, 1.472, 8.963], [4.855, 10.169, 7.771], [3.696, 0.195, 5.431], [7.572, 1.688, 11.822], [0.95, 10.071, 5.518], [1.785, 1.471, 13.634], [6.982, 8.707, 7.872], [5.445, 3.518, 6.701], [0.913, 6.325, 16.76], [4.075, 0.221, 11.701], [2.313, 3.588, 6.335], [0.058, 5.784, 8.11], [3.711, 6.988, 9.839], [7.179, 4.729, 14.432], [0.138, 5.9, 6.495], [1.889, 1.726, 8.567], [3.075, 5.477, 13.913], [4.656, 7.613, 8.676], [2.135, 6.938, 9.386], [1.143, 5.712, 15.352], [7.621, 3.485, 9.962], [2.177, 0.62, 5.891], [10.296, 10.442, 9.173], [5.427, 2.01, 10.386], [3.407, 3.042, 11.566], [10.106, 1.412, 12.09], [8.821, 9.131, 5.814], [3.919, 3.954, 6.243], [5.776, 3.847, 8.291], [0.394, 7.495, 6.146], [2.238, 0.575, 7.499], [6.264, 9.827, 5.631], [4.908, 9.288, 11.55], [7.304, 8.705, 6.259], [3.945, 1.643, 10.912], [0.864, 5.87, 9.534], [10.381, 5.037, 14.671], [8.796, 0.272, 9.892], [6.714, 5.836, 10.226], [5.68, 8.896, 12.838], [2.885, 4.481, 11.066], [7.601, 5.665, 6.341], [6.919, 4.729, 9.095], [8.794, 0.686, 11.481], [2.162, 6.772, 14.4], [7.612, 5.646, 7.964], [2.438, 5.238, 12.435], [9.173, 5.46, 5.894], [5.854, 9.42, 10.167], [2.057, 3.175, 7.882], [10.387, 9.056, 6.302], [0.483, 9.56, 10.291], [5.102, 0.3, 6.287], [5.807, 4.136, 13.85], [5.566, 8.991, 8.637], [1.566, 4.479, 10.107], [0.292, 1.022, 13.563], [6.654, 2.788, 11.083], [7.103, 7.134, 5.804], [6.164, 3.786, 12.252], [1.957, 2.213, 5.468], [9.233, 9.035, 13.586], [1.336, 4.87, 5.985], [3.835, 8.087, 11.061], [8.655, 9.229, 15.079], [3.98, 5.46, 10.34], [10.35, 6.349, 10.654], [2.914, 1.415, 9.727], [8.431, 9.884, 12.398], [6.314, 3.662, 20.07], [2.442, 4.577, 15.135], [9.677, 4.798, 18.531], [0.997, 7.192, 22.741], [6.634, 7.482, 18.548], [7.939, 2.177, 20.558], [7.997, 5.826, 24.217], [9.747, 4.527, 23.846], [4.499, 1.943, 22.744], [4.499, 5.823, 24.213], [9.786, 3.522, 20.2], [9.495, 9.999, 18.338], [9.596, 0.061, 16.379], [9.72, 8.763, 20.116], [6.245, 9.775, 23.843], [6.25, 4.53, 23.844], [2.839, 2.192, 18.507], [6.375, 8.621, 20.143], [6.246, 8.303, 22.451], [0.943, 4.71, 20.409], [0.996, 1.941, 22.745], [8.032, 9.878, 20.375], [0.996, 8.632, 24.266], [7.995, 0.574, 24.22], [0.948, 6.123, 18.818], [1.129, 0.921, 18.9], [9.745, 9.777, 23.844], [2.748, 3.052, 22.46], [9.747, 3.053, 22.458], [7.994, 8.632, 24.263], [4.5, 3.383, 24.27], [2.493, 7.49, 18.642], [1.105, 2.217, 20.55], [0.918, 7.424, 20.625], [6.772, 4.761, 18.318], [4.494, 0.574, 24.216], [9.747, 8.302, 22.454], [2.747, 8.304, 22.454], [4.504, 7.963, 20.586], [7.996, 7.191, 22.739], [2.704, 3.709, 20.073], [0.881, 9.904, 20.179], [4.496, 7.191, 22.739], [2.748, 4.527, 23.846], [4.546, 4.598, 20.057], [0.998, 5.822, 24.214], [0.957, 0.661, 16.886], [8.102, 6.09, 19.086], [3.076, 10.224, 19.034], [9.766, 1.468, 14.751], [2.601, 8.636, 20.189], [9.693, 7.363, 18.682], [7.998, 3.384, 24.27], [8.028, 7.398, 20.671], [9.744, 5.774, 22.258], [5.983, 10.206, 18.949], [7.997, 1.94, 22.746], [6.193, 2.221, 18.584], [0.996, 3.381, 24.274], [2.739, 0.525, 22.259], [9.778, 2.063, 18.763], [2.747, 5.776, 22.26], [9.743, 0.525, 22.261], [4.525, 1.12, 19.05], [4.496, 8.631, 24.267], [6.244, 0.525, 22.26], [7.896, 0.864, 18.975], [4.494, 2.133, 20.66], [0.994, 0.572, 24.218], [6.249, 5.775, 22.256], [6.25, 3.054, 22.457], [2.745, 9.778, 23.844], [8.599, 3.614, 16.415], [4.681, 5.434, 13.853], [8.016, 1.071, 16.866], [6.591, 7.386, 14.961], [8.044, 4.665, 20.537], [2.415, 4.744, 18.404], [1.388, 8.116, 12.069], [2.882, 2.113, 15.71], [4.487, 6.063, 17.915], [0.196, 9.823, 13.637], [6.509, 0.605, 14.369], [9.12, 4.846, 12.565], [9.303, 7.556, 13.017], [5.128, 2.924, 14.606], [8.251, 7.84, 10.413]]}, "run_times": ["melt and quench of 2 cells with the learned potential PET-MAD, 64 runs (159 atoms): 1,761 to 6,635 s each on 4 vCPUs (AMD EPYC, Intel Xeon).", "r²SCAN relaxation, 123 runs (159 atoms): 126 to 4,817 s each on 16 vCPUs (AMD EPYC, Intel Xeon).", "HSE06 single point, 4 runs (159 atoms): 655 to 1,001 s each on 16 vCPUs (Intel Xeon)."]}